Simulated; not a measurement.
{"formula": "NpHI6", "space_group": "C2/m", "property": "a calculation that gave no result", "of": {"calculation": "a fit to the energies of spin orders", "settings": {"transition": "Néel"}}, "method": {"name": "a fit to the energies of spin orders, for the crystal as relaxed in r²SCAN+rVV10", "program": "The DFT code for the ground state"}, "notes": ["The remaining notes are on the crystal's structure and ground state.", "A partly filled 5f shell has several states in r²SCAN, and a calculation can end in one that is up to 0.1 eV per atom above the lowest, with another gap and another ranking of the magnetic orders.", "The ground state's moments on neptunium are the spins alone, without the orbital moments that spin–orbit coupling brings. The real moments on neptunium, and their order, may be quite different, or they may vanish.", "r²SCAN puts the filled 5f levels of neptunium too high and the empty ones too low, so the real gap may be much wider than r²SCAN's, as it was by 1.5 to 2 eV in our tests of three dioxides.", "r²SCAN+rVV10 can choose the wrong magnetic order, or give one to a crystal that really has none."], "structure": {"cell": {"a": 7.414, "b": 12.53, "c": 7.384, "beta": 114.49}, "sites": [["Np", "2a", 0, 0, 0], ["H", "2c", 0, 0, 0.5], ["I", "4i", 0.2338, 0, 0.7438], ["I", "8j", 0.2539, 0.1633, 0.2517]], "relaxed_in": "r²SCAN+rVV10", "starting_structure": "a calculated one from the Alexandria database"}, "ground_state": {"method": "r²SCAN+rVV10", "program": "dft", "energy_above_hull_meV_per_atom": 90, "magnetic_order": "antiferromagnetic"}, "notes_on_the_results": {"notes": ["The script that sets up and analyses its runs stopped with an error, which tells nothing about the crystal or the program."]}, "run_times": {"this_calculation": ["r²SCAN+rVV10 single point, 16 runs (spin-polarised): from 92 s (16 atoms, 30 k-points) to 64 min (32 atoms, 16 k-points) on 16 vCPUs, summing to 3.7 h.", "UppASD, classical Heisenberg Monte Carlo temperature scan with the model's ground state, unfinished (2 spins and 4 couplings per cell, supercells of some thousands of spins): 40 s on 16 vCPUs (AMD EPYC).", "Together these used 60 vCPU-hours."]}}